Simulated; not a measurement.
{"material": "amorphous SiO₂/largely crystalline HfO₂ with an oxide layer of 75% Sr and 25% Pr", "family": "dipole layers between amorphous silica and largely crystalline hafnia", "design": {"dopant": "Sr", "codopant": "Pr", "share": 25}, "added_cations_1e14_per_cm2": {"Pr": 1.81, "Sr": 5.44}, "method": "Learned potentials made this structure. NEP89 quenched the two films, and PET-MAD relaxed them, and then, with every mass set to 25 u, melted the middle of the stack at 5000 K, held it at 3200 K for 4.5 ps, cooled it to 1400 K in 9 ps and then to 100 K, and relaxed it. r²SCAN in our DFT code at 500 eV (PAW, Γ point, dipole correction) then relaxed it for up to 12 steps, towards 0.12 eV/Å. Atoms tagged 0 stayed where the potentials put them, and those tagged 2 moved as one body. The undoped stacks' and crystalline oxides' values were calculated beforehand in our DFT code, with the same PAW files. A threshold shift is the vacuum step of a blank, which is the same stack with a layer of HfO₂, less this stack's. The learned potential is poor for open 4f shells, so it melted La in place of Pr, and only the DFT relaxation tells the two apart. There Pr is trivalent, with its 4f electrons held in the core, so their levels are left out of the gap.", "check_against_measurements": "This method missed its check: for six elements, differences between mean shifts were 0.32 V off, where 0.25 was allowed and predicting no change gives 0.44. That supports a large change's direction, and not its size. The other quantities are unchecked. No measured shift was compared for Pr. Measured with Sr alone, in other stacks: the most negative of five caps of unknown dose (Kirsch et al., Applied Physics Letters, 2008), whose shifts were 0.25 to 0.6 V in size (Sivasubramani et al., VLSI Symposium 2007).", "limits": "There is no silicon channel, gate metal or fixed charge, and the layer was put at the interface by hand. The potentials have no explicit long-range electrostatics. PET-MAD's energies favour large dipoles more than r²SCAN's do, so it probably exaggerates differences between layers. The slab's free faces can set its gap. The melt's height is fixed by an assumed volume for each oxide, which the added thickness mostly repeats.", "note": "This is one small glass. Its step scatters from glass to glass by 0.6 to 1.2 V, depending on the layer, so only the mean of many is a prediction. A state's shares are as our DFT code divides it among the atoms, and another division would give other shares.", "caution": "Some of these results are doubtful; see the notes after them.", "zero_of_the_shifts": "The blank only adds HfO₂ to HfO₂, which should shift nothing, yet its vacuum step lies 0.26 ± 0.05 V from that of the stack with no layer, for an unknown cause. So the zero of these shifts is unsure by about that much, and those from the blank were mostly more negative than the measured ones.", "threshold_shift_of_all_cells_V": {"mean": -0.888, "standard_error": 0.077, "cells": 127, "mean_from_the_stack_with_no_layer": -0.621}, "r2SCAN": {"vacuum_step_hafnia_less_silica_eV": -0.458, "slab_gap_eV": 4.311, "highest_filled_state_shares": {"Si": 0.0, "O": 0.96, "Hf": 0.04, "Sr": 0.0, "Pr": 0.0}, "lowest_empty_state_shares": {"Si": 0.11, "O": 0.63, "Hf": 0.07, "Sr": 0.15, "Pr": 0.04}, "threshold_shift_V": -0.809, "largest_force_left_eV_per_angstrom": 0.314, "dopants": {"Pr": {"effective_coordination_number": 5.99, "oxygen_bond_angstrom": 2.42, "share_of_its_oxygens_on_Si": 0.3, "share_of_its_oxygens_on_Hf": 0.7}, "Sr": {"effective_coordination_number": 4.76, "oxygen_bond_angstrom": 2.512, "share_of_its_oxygens_on_Si": 0.64, "share_of_its_oxygens_on_Hf": 0.44}}, "Si_O_Si_bridges": 42, "oxygens_on_one_Si": 12, "O_O_bonds": 0}, "structure_from_the_learned_potentials": {"cell_angstrom": [10.5, 10.5, 29.0], "elements": "Si O Si O O O O O O Si O O Si O O O Si O O O Si O O O Si O O O O O Si O Si Si Si Si Si Si O O O O O Si Si O O O Si O O Si O Si Si O O Si O Si O O O O Si O O O O O Si O O O O Hf O O O O Hf O O Hf O Hf Hf O O O O O Hf O Hf O Hf O Hf Hf Hf O Hf O Hf O Hf O Hf O O Hf O O Hf O Hf O O O O O O Hf Hf Hf Hf O O O O Hf O O O O O O O O O Hf O O Sr Sr Pr Sr O Sr O Pr O O O O Sr Sr O O O", "tags": "11010110011110111000000011111010111100011100100100101001100110111001000112222112122212121111211211121212221122211211221112111221122222221111221211111111111111111", "positions_angstrom": [[5.702, 3.38, 13.358], [2.116, 4.176, 11.962], [9.562, 9.841, 6.555], [0.374, 5.713, 10.72], [8.583, 8.67, 5.947], [6.991, 6.817, 13.397], [3.394, 8.981, 12.96], [3.155, 3.699, 8.11], [9.185, 4.072, 5.85], [3.517, 5.023, 11.618], [3.574, 0.199, 10.013], [9.896, 3.477, 11.784], [6.585, 8.458, 9.614], [2.905, 9.26, 7.842], [5.021, 8.562, 9.213], [5.561, 3.076, 10.054], [3.546, 9.277, 9.35], [1.441, 1.63, 7.545], [7.373, 2.01, 6.029], [2.531, 6.176, 7.56], [7.741, 3.559, 6.481], [5.068, 5.57, 7.84], [2.299, 7.861, 5.619], [6.284, 1.317, 8.301], [2.683, 7.892, 11.954], [1.111, 3.131, 9.829], [9.151, 7.182, 12.179], [4.078, 5.458, 16.226], [5.942, 4.175, 14.796], [8.574, 0.166, 7.572], [6.842, 8.051, 14.52], [7.752, 3.458, 8.137], [3.73, 8.722, 14.556], [6.782, 2.666, 9.189], [5.038, 4.187, 16.178], [8.252, 3.526, 11.59], [7.122, 0.737, 7.044], [2.515, 6.272, 5.942], [0.587, 4.054, 7.565], [1.095, 7.758, 12.338], [5.0, 1.953, 13.566], [10.241, 8.363, 10.104], [2.121, 0.061, 5.641], [1.067, 1.28, 5.976], [7.653, 6.603, 11.912], [4.037, 5.784, 5.465], [10.129, 0.573, 5.642], [7.827, 5.069, 11.387], [3.575, 5.255, 8.394], [0.416, 9.106, 7.066], [4.766, 4.317, 12.383], [7.108, 8.424, 6.646], [4.207, 2.774, 16.269], [5.492, 5.781, 6.279], [1.964, 9.177, 6.516], [7.131, 9.825, 10.255], [3.75, 10.105, 15.384], [1.657, 3.068, 8.282], [7.347, 8.009, 8.205], [0.722, 4.155, 11.062], [6.792, 7.292, 10.744], [6.373, 9.893, 6.486], [2.768, 8.244, 10.395], [3.564, 5.352, 10.025], [10.475, 7.263, 11.195], [0.985, 2.749, 5.267], [1.237, 5.369, 5.394], [8.008, 2.4, 10.385], [6.233, 7.219, 6.013], [6.572, 4.59, 5.953], [0.334, 4.105, 5.965], [7.4, 9.488, 14.077], [9.301, 9.115, 17.903], [2.391, 8.022, 21.912], [0.628, 3.089, 23.727], [4.14, 6.909, 22.199], [5.886, 5.502, 21.713], [0.611, 4.145, 19.876], [7.535, 4.096, 19.667], [7.644, 0.282, 23.664], [5.883, 10.482, 19.494], [4.136, 3.093, 23.725], [0.635, 0.28, 23.67], [4.134, 1.658, 22.201], [10.057, 4.301, 14.82], [0.64, 6.906, 22.205], [9.323, 5.188, 19.643], [7.632, 3.092, 23.723], [7.655, 7.627, 15.867], [7.626, 9.357, 19.826], [6.164, 9.356, 17.726], [0.876, 9.362, 19.261], [9.383, 4.241, 23.3], [6.015, 4.074, 17.529], [5.883, 5.381, 19.578], [2.379, 0.245, 21.715], [9.418, 10.484, 19.521], [9.148, 6.498, 18.108], [7.722, 2.592, 18.234], [2.382, 4.241, 23.3], [0.689, 2.693, 18.428], [5.884, 2.773, 21.905], [0.318, 7.686, 18.144], [4.133, 5.532, 23.667], [0.63, 1.655, 22.198], [4.146, 8.341, 23.727], [7.6, 7.994, 18.291], [0.625, 1.342, 20.077], [5.885, 4.242, 23.294], [7.64, 8.341, 23.725], [5.891, 8.025, 21.904], [2.449, 0.035, 19.675], [9.421, 3.874, 17.948], [9.383, 5.501, 21.72], [2.405, 5.368, 19.591], [4.117, 6.599, 20.009], [9.393, 9.494, 23.296], [9.394, 8.023, 21.912], [2.441, 1.345, 18.166], [10.489, 0.91, 14.435], [4.174, 1.374, 20.092], [0.645, 8.338, 23.733], [6.09, 6.63, 18.013], [4.051, 2.619, 18.389], [9.794, 2.449, 15.424], [7.636, 1.657, 22.194], [5.893, 9.491, 23.295], [7.607, 6.669, 20.089], [9.483, 1.362, 18.068], [5.888, 0.249, 21.713], [7.631, 5.534, 23.672], [7.64, 6.908, 22.2], [4.137, 0.282, 23.669], [2.381, 2.769, 21.915], [9.389, 0.248, 21.709], [2.376, 5.497, 21.717], [0.533, 6.659, 20.008], [5.862, 1.499, 18.116], [0.971, 2.657, 16.402], [4.264, 4.109, 19.71], [0.634, 5.53, 23.677], [2.392, 9.491, 23.301], [7.705, 1.362, 19.954], [9.382, 2.776, 21.907], [5.366, 0.883, 11.222], [9.353, 10.481, 10.028], [4.23, 7.799, 17.434], [2.533, 1.537, 14.855], [4.051, 9.429, 19.274], [6.075, 0.639, 15.613], [7.26, 3.074, 12.823], [1.677, 5.578, 15.748], [2.14, 6.66, 17.982], [3.371, 6.471, 12.339], [2.754, 7.67, 15.256], [5.24, 8.12, 14.845], [9.814, 9.043, 14.68], [8.206, 5.309, 15.971], [2.379, 3.952, 18.108], [0.264, 7.283, 16.171], [7.893, 2.355, 16.165]]}, "structure_after_r2SCAN": {"cell_angstrom": [10.5, 10.5, 29.0], "elements": "Si O Si O O O O O O Si O O Si O O O Si O O O Si O O O Si O O O O O Si O Si Si Si Si Si Si O O O O O Si Si O O O Si O O Si O Si Si O O Si O Si O O O O Si O O O O O Si O O O O Hf O O O O Hf O O Hf O Hf Hf O O O O O Hf O Hf O Hf O Hf Hf Hf O Hf O Hf O Hf O Hf O O Hf O O Hf O Hf O O O O O O Hf Hf Hf Hf O O O O Hf O O O O O O O O O Hf O O Sr Sr Pr Sr O Sr O Pr O O O O Sr Sr O O O", "tags": "11010110011110111000000011111010111100011100100100101001100110111001000112222112122212121111211211121212221122211211221112111221122222221111221211111111111111111", "positions_angstrom": [[5.752, 3.2, 13.074], [2.069, 4.174, 11.97], [9.562, 9.841, 6.555], [0.366, 5.651, 10.544], [8.583, 8.67, 5.947], [6.84, 6.404, 13.111], [3.231, 8.924, 12.743], [3.155, 3.699, 8.11], [9.185, 4.072, 5.85], [3.505, 4.965, 11.585], [3.161, 0.126, 10.132], [9.904, 3.459, 11.67], [6.629, 8.53, 9.599], [2.905, 9.26, 7.842], [5.051, 8.904, 9.326], [5.625, 3.047, 10.074], [3.429, 9.27, 9.371], [1.441, 1.63, 7.545], [7.373, 2.01, 6.029], [2.531, 6.176, 7.56], [7.741, 3.559, 6.481], [5.068, 5.57, 7.84], [2.299, 7.861, 5.619], [6.284, 1.317, 8.301], [2.595, 7.766, 11.797], [1.168, 3.084, 9.828], [9.065, 7.016, 12.018], [3.815, 5.088, 15.669], [5.888, 3.883, 14.563], [8.574, 0.166, 7.572], [6.614, 7.653, 14.204], [7.752, 3.458, 8.137], [3.556, 8.551, 14.322], [6.821, 2.634, 9.173], [4.748, 3.805, 15.731], [8.293, 3.496, 11.391], [7.122, 0.737, 7.044], [2.515, 6.272, 5.942], [0.587, 4.054, 7.565], [1.013, 7.606, 12.19], [5.159, 1.719, 13.081], [10.161, 8.322, 10.013], [2.121, 0.061, 5.641], [1.067, 1.28, 5.976], [7.571, 6.44, 11.654], [4.037, 5.784, 5.465], [10.129, 0.573, 5.642], [7.837, 4.983, 10.97], [3.575, 5.255, 8.394], [0.416, 9.106, 7.066], [4.737, 4.216, 12.278], [7.108, 8.424, 6.646], [3.905, 2.409, 15.602], [5.492, 5.781, 6.279], [1.964, 9.177, 6.516], [7.293, 9.805, 10.286], [3.632, 9.957, 15.064], [1.657, 3.068, 8.282], [7.347, 8.009, 8.205], [0.728, 4.135, 10.992], [6.681, 7.254, 10.613], [6.373, 9.893, 6.486], [2.768, 8.017, 10.23], [3.548, 5.308, 10.012], [10.394, 7.171, 11.031], [0.985, 2.749, 5.267], [1.237, 5.369, 5.394], [8.066, 2.296, 10.291], [6.233, 7.219, 6.013], [6.572, 4.59, 5.953], [0.334, 4.105, 5.965], [7.226, 9.052, 13.722], [9.023, 8.551, 17.346], [2.094, 7.422, 21.297], [0.331, 2.489, 23.112], [3.842, 6.308, 21.583], [5.588, 4.902, 21.098], [0.341, 3.519, 19.244], [7.272, 3.508, 19.066], [7.347, -0.318, 23.049], [5.608, 9.947, 18.899], [3.838, 2.493, 23.11], [0.337, -0.32, 23.054], [3.836, 1.058, 21.585], [10.144, 3.886, 14.384], [0.342, 6.306, 21.59], [9.064, 4.59, 19.04], [7.334, 2.492, 23.108], [7.412, 7.178, 15.516], [7.344, 8.795, 19.279], [5.861, 8.788, 17.212], [0.623, 8.782, 18.652], [9.085, 3.641, 22.685], [5.545, 3.526, 17.142], [5.579, 4.77, 18.973], [2.081, -0.355, 21.1], [9.125, 9.89, 18.953], [8.89, 5.935, 17.541], [7.479, 2.025, 17.658], [2.084, 3.64, 22.685], [0.38, 2.048, 17.745], [5.586, 2.173, 21.29], [0.041, 7.122, 17.569], [3.835, 4.932, 23.051], [0.332, 1.055, 21.583], [3.849, 7.741, 23.112], [7.31, 7.422, 17.749], [0.343, 0.765, 19.452], [5.588, 3.642, 22.679], [7.342, 7.741, 23.11], [5.593, 7.425, 21.288], [2.162, -0.506, 19.068], [9.162, 3.308, 17.342], [9.086, 4.901, 21.104], [2.07, 4.726, 18.952], [3.822, 6.014, 19.344], [9.096, 8.894, 22.681], [9.096, 7.423, 21.296], [2.167, 0.79, 17.551], [9.966, 0.581, 13.223], [3.899, 0.828, 19.465], [0.347, 7.738, 23.117], [5.84, 6.032, 17.433], [3.757, 2.075, 17.763], [9.511, 2.004, 14.53], [7.338, 1.057, 21.579], [5.595, 8.89, 22.68], [7.31, 6.064, 19.494], [9.123, 0.771, 17.548], [5.59, -0.351, 21.098], [7.334, 4.934, 23.057], [7.342, 6.308, 21.584], [3.839, -0.318, 23.053], [2.084, 2.169, 21.3], [9.091, -0.352, 21.093], [2.079, 4.897, 21.102], [0.244, 6.061, 19.409], [5.606, 0.966, 17.48], [0.489, 1.563, 15.697], [3.852, 3.524, 19.134], [0.336, 4.93, 23.062], [2.094, 8.891, 22.685], [7.376, 0.795, 19.374], [9.085, 2.176, 21.292], [5.29, 0.696, 10.856], [9.519, 10.536, 10.541], [3.95, 7.232, 17.06], [2.375, 1.191, 14.162], [3.763, 8.874, 18.77], [5.921, 0.243, 15.079], [7.398, 3.154, 12.711], [1.53, 5.29, 15.06], [1.812, 6.068, 17.367], [3.33, 6.403, 12.303], [2.507, 7.558, 14.996], [5.016, 7.806, 14.495], [9.596, 8.675, 14.265], [8.194, 4.92, 15.405], [2.016, 3.36, 17.368], [-0.072, 6.796, 15.558], [7.75, 1.879, 15.522]]}, "notes_on_the_results": {"known_limit": "Where our DFT code holds a lanthanide's 4f shell in the core, it uses pslibrary's PAW files with an added f projector. That projector was set by agreement with VASP, so a repeat in VASP isn't wholly independent. "}, "run_times": ["melt and quench of 2 cells with the learned potential PET-MAD, 64 runs (161 atoms): 2,069 to 5,123 s each on 4 vCPUs (AMD EPYC, Intel Xeon).", "r²SCAN relaxation in our DFT code, 127 runs (161 atoms): 134 to 1,292 s each on 16 vCPUs (AMD EPYC, Intel Xeon).", "HSE06 single point in our DFT code, 4 runs (161 atoms): 418 to 782 s each on 16 vCPUs (AMD EPYC, Intel Xeon)."]}